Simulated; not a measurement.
{"formula": "InSb2Se4Br", "space_group": "C2/m", "property": "relaxed structure and ground state", "method": {"name": "RPBE", "program": "dft", "in_general": "The crystal is relaxed with density functional theory in a plane-wave PAW code, using RPBE, a GGA functional, with spin. DFT starts from a learned potential's guess (PET-MAD or PET-OMat) where that lies near the starting structure, and from the starting structure too where the guess goes far. A few collinear magnetic orders are tried wherever a moment survives, and the relaxation keeps the starting symmetry unless such an order lowers it. All this is at 0 K, for perfectly ordered crystals, without zero-point energy, spin–orbit coupling, a Hubbard U or long-range dispersion forces."}, "caution": "Some of these results are doubtful; see the notes after them.", "structure": {"cell": {"a": 25.998, "b": 4.101, "c": 17.911, "beta": 135.34}, "sites": [["In", "4i", 0.1667, 0, 0.4051], ["Sb", "4i", 0.2276, 0, 0.0751], ["Sb", "4i", 0.4604, 0, 0.1759], ["Se", "4i", 0.0339, 0, 0.1829], ["Se", "4i", 0.1625, 0, 0.8794], ["Se", "4i", 0.2784, 0, 0.6213], ["Se", "4i", 0.3621, 0, 0.9589], ["Br", "4i", 0.41, 0, 0.5779]], "relaxed_in": "RPBE", "starting_structure": "a measured one from the Crystallography Open Database", "before_relaxation": {"space_group": "C2/m", "cell": {"a": 20.772, "b": 4.002, "c": 11.939, "beta": 118.14}, "sites": [["In", "4i", 0.1627, 0, 0.44], ["Sb", "4i", 0.2023, 0, 0.092], ["Sb", "4i", 0.4529, 0, 0.2226], ["Se", "4i", 0.0384, 0, 0.2147], ["Se", "4i", 0.1798, 0, 0.859], ["Se", "4i", 0.2879, 0, 0.6554], ["Se", "4i", 0.4028, 0, 0.9772], ["Br", "4i", 0.3956, 0, 0.4654]]}}, "values": {"volume_Å3_per_atom": 41.95, "density_g_per_cm3": 3.73, "formation_energy_eV_per_atom": -0.394, "band_gap_eV": 1.25, "least_direct_gap_eV": 1.3, "magnetic_order": "none"}, "measured": ["The calculation began from the structure of COD 4001461 (Wang and Hwu, Chemistry of Materials, 2007, doi:10.1021/cm701995d)."], "notes_on_the_results": {"notes": ["Relaxed InSb₂Se₄Br: space group C2/m, 16 atoms in the primitive cell, 41.95 Å³ per atom, 3.73 g/cm³", "Neighbours: In has 4 Se (3 at 2.73 and 1 at 2.87 Å) and 2 Br at 3.02 Å [InSe₄Br₂ octahedron, angles 85 to 98°]. Sb1 has 5 Se (1 at 2.59, 2 at 2.83 and 2 at 3.12 Å). Sb2 has 5 Se (3 at 2.74 and 2 at 3.30 Å) and 1 Br at 3.11 Å. Se1 has 2 Sb at 2.74 Å and 1 In at 2.87 Å. Se2 has 5 Sb (1 at 2.59, 2 at 3.12 and 2 at 3.30 Å). Se3 has 3 In at 2.73 Å. Se4 has 3 Sb (1 at 2.74 and 2 at 2.83 Å). Br has 2 In at 3.02 Å and 1 Sb at 3.11 Å. The shortest In–In distance is 3.68 Å.", "The strongest bonds, judged by their lengths, form layers, and the shortest contact between those is Se–Se at 4.75 Å.", "DFT ends in this structure from a learned potential's guess, which lay near the starting structure.", "Formation energy: −0.394 eV per atom, from tetragonal In (space group I4/mmm), rhombohedral Sb (space group R-3m), trigonal Se (space group P3_121) and solid Br₂ (space group Cmce).", "Magnetism: no moments survive from a start with parallel spins.", "Band gap (RPBE): 1.25 eV, indirect, from a point near k = (0.01, 0.07, −0.02) to a point near k = (0.45, 0, 0). At their nearest, the two edges' k-points lie 0.18 Å⁻¹ apart. The least direct gap is 1.30 eV, at a point near k = (0.45, 0, 0). Here k is in the reciprocal axes of the conventional cell."], "on_the_method": {"caveats": ["Its layers, chains or molecules are all but unbound in this functional, so its volume probably depends on where the relaxation stopped."]}}, "run_times": {"this_calculation": ["RPBE single point (16 atoms, 24 k-points, spin-polarised): 15 s on 4 vCPUs (AMD EPYC).", "RPBE relaxation (16 atoms, 24 k-points, 22 steps): 3.5 min on 4 vCPUs (Intel Xeon).", "RPBE relaxation, 2 runs (16 atoms): 6 s (24 k-points, 2 steps) and 30 s (81 k-points, 8 steps) on 16 vCPUs.", "RPBE single point with band energies (16 atoms, 24 k-points, bands at 38 k-points): 28 s on 16 vCPUs (Intel Xeon).", "RPBE single point with band energies, 3 runs (16 atoms, 24 k-points): from 22 s (bands at 11 k-points) to 36 s (bands at 26 k-points) on 4 vCPUs (Intel Xeon), summing to 92 s.", "Together these used 38 vCPU-minutes."]}}